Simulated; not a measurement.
{"formula": "Ca3Mn2O7", "space_group": "Cmc2_1", "property": "altermagnetism and spin splitting", "method": {"name": "r²SCAN+U (U = 1.7 eV on Mn)", "program": "dft", "known_error": "Its classing of a given order agreed with a second analysis for all 137 antiferromagnets in our tests, and r²SCAN overstated the largest splitting by 40% in the one metal that we set against photoemission (Yang et al., arXiv:2405.12575)."}, "notes": ["A mean splitting is over a k-mesh with points where symmetry allows no splitting, which in our tests made it typically 5% too low, and can hide most of a small one.", "The remaining notes are on the crystal's structure and ground state.", "In our tests on oxides, the gap in r²SCAN with a U missed measured ones by 0.5 eV on average, and was about as often too wide as too narrow.", "r²SCAN+U can choose the wrong magnetic order, or give one to a crystal that really has none."], "structure": {"cell": {"a": 19.327, "b": 5.245, "c": 5.243}, "sites": [["Ca", "4a", 0, 0.253, 0], ["Ca", "8b", 0.1866, 0.2562, 0.9436], ["Mn", "8b", 0.098, 0.2492, 0.4688], ["O", "4a", 0, 0.1928, 0.46], ["O", "8b", 0.0866, 0.4619, 0.7573], ["O", "8b", 0.108, 0.0373, 0.1823], ["O", "8b", 0.1955, 0.2914, 0.4743]], "relaxed_in": "r²SCAN+U (U = 1.7 eV on Mn)", "starting_structure": "a measured one from the Crystallography Open Database"}, "values": {"is_altermagnet": true, "largest_spin_moment_within_a_sphere_μB": 2.52, "wave_type": "d", "mean_splitting_in_the_top_1_eV_of_filled_states_eV": 0.015, "mean_splitting_in_the_bottom_1_eV_of_empty_states_eV": 0.005, "largest_splitting_in_those_filled_states_eV": 0.124, "is_clearly_below_other_sorts_of_order": false, "best_other_order_less_best_altermagnet_meV_per_magnetic_atom": -0.1}, "ground_state": {"method": "r²SCAN+U", "program": "dft", "energy_above_hull_meV_per_atom": 5, "magnetic_order": "antiferromagnetic"}, "notes_on_the_results": {"notes": ["In the calculated order, spins are opposed in all of the Mn–Mn pairs at 3.71 Å and in all at 3.79 Å. The real crystal's pattern can be another.", "It is an altermagnet, of d-wave type. No translation or inversion takes one spin's atoms to the other's, but a mirror does. So the two spins' bands are split, with a sign that changes across two surfaces through Γ. Of the orders that were searched, the best that isn't an altermagnet lies within 0.5 meV per Mn of it, which is too close to rank. That compares the best order of each sort on the structure and k-points of the search's rougher runs, and so leaves out what each gains by relaxing. Some planes of its magnetic atoms lie 5.9 Å apart, and with the spins reversed in every other period across those it would be no altermagnet. With no atom moved, that order lies within 0.5 meV per Mn of it, which is too close to rank. The energy that is given for the best other order counts that one too.", "The splittings leave out spin–orbit coupling, and are between each band and the same band of the other spin at its k-point. The largest splitting found in the top 1 eV of the filled states is 0.12 eV, between −1.03 and −0.91 eV from the valence top, at a point near k = (0.5, 0.5, 0.39). Bands are paired in order of energy, which understates a splitting where they cross. Here k is in the reciprocal axes of the conventional cell."]}, "run_times": {"this_property": ["r²SCAN+U single point (24 atoms, 36 k-points, spin-polarised): 33 s on 4 vCPUs (AMD EPYC).", "r²SCAN+U single point (48 atoms, 18 k-points, spin-polarised): 42 s on 16 vCPUs (AMD EPYC).", "Together these used 13 vCPU-minutes."]}}